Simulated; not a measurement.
{"material": "amorphous B₄₇Si₂₉N₁₆H₈ at 2.179 g/cm³", "family": "covalent amorphous films", "design": {"base": "B", "second": "Si", "second_percent": 29, "third": "N", "third_percent": 16, "fourth": "H", "fourth_percent": 8, "packing": 86}, "nominal_atomic_percent": {"B": 47.0, "H": 8.0, "N": 16.0, "Si": 29.0}, "method": "One cell of this glass, which learned potentials quenched from the melt and DFT then relaxed. One cell's values scatter about the glass's. Springs hindered gas molecules from forming while it was hot, and where there is Si they also hinder any O from bonding to C or H. The density is an input. So fast a quench leaves far more dangling bonds than a real film has, and the composition may really crystallise or unmix. VASP then calculated the cells in r²SCAN+rVV10 at one k-point, without spin. A cell counts as relaxed if no force is over 0.15 eV/Å. A learned potential proposes how the ions follow a strain or a field, and directions in which it slides are pinned. That can leave one cell's modulus a fifth too high. The moduli are Voigt's averages, an upper bound. Neighbours are counted within 0.4 Å of the sum of their covalent radii but not across four-membered rings, and their means are over the atoms other than hydrogen. The mean bond length averages each kind of bond's median, and leaves out bonds to hydrogen. The formation energy is from the elements' crystals and molecules, whose runs had their own cutoff and k-meshes, with no correction. The electrons' responses are plain r²SCAN's. The spectrum is of independent electrons on a finer mesh, with the empty bands raised by HSE06's shift. The index is at 633 nm, from ε∞ in a finite field, with that spectrum's dispersion. A defect's absorption can pull a cell's index below √ε∞.", "check_against_measurements": {"summary": "Against measurements on deposited films, at their measured densities, this method's mean error, and its root-mean-square error in a change, were: Young's modulus 15% high and 31% (9 cases, and 4 with no value); index 31% high and 76% (10 cases, and 7 with no value); dielectric constant κ 4% low and 23% (13 cases, and 1 with no value). Over amorphous materials of all sorts, they were 1% high and 2% for 50 bond lengths, and 1% high and 13% for 53 coordination numbers. The index did no better than predicting no change. No formation energy or thermal conductivity was compared.", "properties": {"Young's modulus": {"bar": "missed, with an error in a change of 31%, against a bar of 22% and 143% for predicting no change", "least_change_taken_as_resolved": "37%"}, "dielectric constant κ": {"bar": "missed, with an error in a change of 23%, against a bar of 15% and 40% for predicting no change", "least_change_taken_as_resolved": "27%"}, "mean bond length": {"bar": "missed, with an error in a change of 2.7% among films, against a bar of 2% and 22% for predicting no change", "least_change_taken_as_resolved": "4%"}, "mean coordination number": {"bar": "missed, with an error in a change of 13% (15% among films), against a bar of 10% and 69% for predicting no change", "least_change_taken_as_resolved": "17%"}}, "failed": {"refractive index": "an error in a change of 76%, against a bar of 3.5% and 18% for predicting no change"}}, "atoms_in_the_cell": {"B": 50, "H": 9, "N": 17, "Si": 31}, "density_g_per_cm3": 2.179, "youngs_modulus_gpa": 161.57, "mean_coordination": 4.214, "mean_bond_length_angstrom": 1.882, "formation_energy_ev_per_atom": -0.086, "pressure_gpa": -2.343, "bulk_modulus_gpa": 98.026, "shear_modulus_gpa": 65.931, "hse06_gap_between_levels_at_gamma_ev": 0.769, "failures": ["It gave no response to a field. Its Born charges missed their sum rule by over 0.1 e an atom, as a stalled run's can, and it is left out."], "structure_from_the_learned_potential": {"cubic_cell_side_angstrom": 10.812, "positions_angstrom": {"B": [[2.715, 10.782, 1.745], [0.361, 8.912, 4.67], [5.462, 1.161, 2.606], [4.331, 4.173, 2.38], [2.73, 4.095, 1.698], [1.615, 1.551, 7.423], [6.818, 2.244, 3.104], [3.424, 7.838, 8.418], [2.36, 8.02, 0.714], [5.739, 8.806, 2.994], [7.262, 2.413, 10.755], [1.176, 0.289, 0.85], [0.087, 9.822, 0.629], [7.05, 0.602, 2.963], [10.81, 7.308, 6.577], [4.572, 9.545, 4.204], [5.829, 10.597, 3.816], [5.458, 3.407, 8.134], [4.367, 3.795, 4.12], [3.267, 6.738, 3.651], [6.976, 7.652, 3.675], [3.026, 3.572, 7.667], [2.312, 5.344, 0.679], [4.499, 5.456, 3.607], [10.392, 2.899, 0.316], [1.886, 9.561, 0.894], [3.541, 5.703, 2.032], [8.7, 7.324, 3.968], [3.389, 9.156, 1.733], [4.052, 8.3, 3.205], [4.008, 8.168, 5.034], [7.631, 6.066, 3.215], [5.297, 2.902, 2.843], [3.371, 6.67, 0.548], [10.401, 6.137, 9.23], [4.461, 5.673, 7.561], [4.85, 9.782, 8.861], [10.241, 10.061, 9.874], [6.069, 6.09, 3.87], [4.009, 1.314, 8.157], [2.981, 7.458, 2.142], [5.201, 9.184, 1.208], [9.007, 0.868, 8.323], [1.025, 2.073, 0.695], [2.523, 10.137, 8.027], [0.916, 8.27, 8.564], [7.855, 5.3, 1.709], [1.665, 3.075, 2.555], [7.615, 8.173, 5.252], [10.351, 7.843, 3.556]], "H": [[2.755, 4.135, 0.338], [7.825, 9.324, 5.524], [2.039, 2.234, 0.083], [8.147, 1.757, 8.235], [8.193, 8.17, 8.622], [1.518, 9.207, 4.474], [3.091, 8.302, 5.771], [1.894, 2.311, 5.373], [5.944, 10.235, 9.113]], "N": [[1.819, 4.288, 7.425], [2.913, 2.121, 7.723], [5.667, 6.251, 7.041], [6.795, 3.983, 8.137], [3.314, 6.52, 7.857], [9.541, 0.44, 7.075], [4.605, 8.389, 9.079], [2.259, 8.731, 8.329], [4.323, 4.222, 7.778], [0.517, 6.89, 8.189], [1.048, 6.499, 5.892], [3.845, 10.678, 8.293], [10.68, 9.264, 8.773], [1.465, 0.13, 7.443], [5.207, 2.015, 8.586], [9.356, 0.381, 9.617], [10.805, 8.768, 6.142]], "Si": [[5.014, 7.63, 10.679], [0.286, 4.321, 3.395], [7.248, 6.67, 0.332], [7.964, 3.36, 9.235], [7.93, 4.888, 4.953], [0.231, 8.03, 1.586], [10.767, 10.058, 7.239], [5.748, 7.293, 5.573], [6.136, 3.294, 4.862], [7.171, 5.572, 7.491], [7.008, 3.542, 1.567], [1.21, 1.134, 2.681], [8.632, 10.644, 2.024], [6.938, 1.108, 4.99], [4.609, 0.312, 1.014], [2.805, 2.549, 4.217], [9.216, 1.12, 5.467], [8.988, 1.409, 0.242], [1.219, 6.545, 4.181], [1.775, 5.973, 7.32], [9.88, 3.45, 5.262], [0.396, 3.211, 7.302], [9.752, 4.508, 1.471], [8.469, 6.796, 9.137], [10.176, 3.97, 9.302], [5.707, 1.536, 10.164], [8.819, 6.879, 6.136], [10.266, 10.632, 3.748], [0.377, 6.009, 0.32], [3.731, 0.479, 3.567], [7.209, 8.752, 1.519]]}}, "structure_relaxed_by_dft": {"cubic_cell_side_angstrom": 10.812, "positions_angstrom": {"B": [[2.827, 0.03, 1.765], [0.453, 8.85, 4.727], [5.473, 1.146, 2.616], [4.368, 4.174, 2.347], [2.761, 4.078, 1.661], [1.594, 1.546, 7.388], [6.805, 2.258, 3.153], [3.411, 7.846, 8.421], [2.365, 8.048, 0.877], [5.69, 8.89, 2.945], [7.248, 2.376, 10.775], [1.423, 0.449, 0.765], [0.295, 9.991, 0.486], [7.092, 0.631, 2.989], [10.766, 7.261, 6.589], [4.602, 9.504, 4.271], [5.8, 10.595, 3.788], [5.433, 3.399, 8.121], [4.311, 3.749, 4.092], [3.306, 6.708, 3.702], [6.976, 7.697, 3.607], [3.008, 3.563, 7.65], [2.297, 5.414, 0.725], [4.524, 5.413, 3.587], [10.358, 2.989, 0.316], [1.932, 9.589, 1.011], [3.551, 5.701, 2.052], [8.684, 7.471, 3.878], [3.61, 9.208, 1.813], [4.049, 8.267, 3.387], [4.063, 8.113, 5.156], [7.636, 6.096, 3.189], [5.246, 2.858, 2.852], [3.434, 6.713, 0.634], [10.395, 6.136, 9.25], [4.446, 5.669, 7.602], [4.843, 9.79, 8.819], [10.282, 10.138, 9.834], [6.096, 6.073, 3.963], [3.995, 1.298, 8.092], [3.223, 7.464, 2.18], [5.28, 9.246, 1.163], [8.983, 0.862, 8.276], [0.829, 2.239, 1.038], [2.519, 10.122, 7.987], [0.897, 8.273, 8.558], [7.839, 5.276, 1.698], [1.606, 3.036, 2.498], [7.595, 8.219, 5.192], [10.299, 8.101, 3.475]], "H": [[2.741, 4.206, 0.315], [7.813, 9.346, 5.552], [1.647, 1.444, 10.802], [8.083, 1.721, 8.178], [8.215, 8.188, 8.6], [1.543, 9.343, 4.51], [3.128, 8.32, 5.863], [1.792, 2.308, 5.343], [5.932, 10.284, 9.102]], "N": [[1.79, 4.274, 7.421], [2.898, 2.111, 7.676], [5.672, 6.255, 7.128], [6.774, 3.977, 8.169], [3.296, 6.512, 7.888], [9.531, 0.415, 7.03], [4.605, 8.403, 9.074], [2.246, 8.733, 8.347], [4.303, 4.213, 7.772], [0.478, 6.89, 8.165], [1.013, 6.443, 5.893], [3.848, 10.667, 8.219], [10.66, 9.268, 8.771], [1.46, 0.122, 7.402], [5.196, 1.998, 8.534], [9.357, 0.431, 9.583], [0.04, 8.729, 6.154]], "Si": [[5.044, 7.676, 10.674], [0.255, 4.345, 3.379], [7.219, 6.649, 0.32], [7.939, 3.329, 9.247], [7.834, 4.826, 4.986], [0.343, 8.187, 1.546], [10.774, 10.047, 7.223], [5.793, 7.228, 5.626], [6.063, 3.24, 4.896], [7.165, 5.571, 7.56], [6.933, 3.533, 1.582], [1.251, 1.027, 2.708], [8.595, 10.648, 1.97], [6.913, 1.055, 5.014], [4.696, 0.363, 0.971], [2.734, 2.542, 4.21], [9.219, 1.063, 5.408], [8.992, 1.436, 0.231], [1.293, 6.465, 4.217], [1.756, 5.961, 7.334], [9.846, 3.423, 5.227], [0.358, 3.206, 7.279], [9.742, 4.613, 1.455], [8.489, 6.818, 9.141], [10.162, 3.97, 9.299], [5.742, 1.478, 10.068], [8.793, 6.824, 5.979], [10.249, 10.491, 3.667], [0.376, 6.09, 0.325], [3.741, 0.436, 3.611], [7.232, 8.712, 1.552]]}}, "run_times": ["melt and quenches on learned NEPs in LAMMPS, and an anneal on PET-MAD-S 1.6, 6 runs (104 to 107 atoms): 5,968 to 7,155 s each on 4 vCPUs (AMD EPYC).", "r²SCAN+rVV10 relaxation in VASP, 6 runs (104 to 107 atoms): 577 to 1,228 s each on 16 vCPUs (AMD EPYC, Intel Xeon).", "r²SCAN response to a field in VASP, 4 runs (104 to 107 atoms): 1,896 to 4,921 s each on 16 vCPUs (AMD EPYC).", "a step, with no result: 9,938 s on 16 vCPUs (AMD EPYC).", "r²SCAN+rVV10 elastic constants in VASP, 5 runs (104 to 107 atoms): 618 to 1,234 s each on 16 vCPUs (AMD EPYC, Intel Xeon).", "HSE06 levels in VASP, 4 runs (104 to 107 atoms): 91 to 101 s each on 16 vCPUs (AMD EPYC).", "r²SCAN optical spectrum in VASP, 4 runs (104 to 107 atoms): 267 to 482 s each on 16 vCPUs (AMD EPYC, Intel Xeon).", "r²SCAN+rVV10 force constants in VASP, 3 runs (104 to 107 atoms): 650 to 1,033 s each on 16 vCPUs (AMD EPYC, Intel Xeon).", "r²SCAN+rVV10 elastic constants in VASP, with no result: 628 s on 16 vCPUs (AMD EPYC)."]}